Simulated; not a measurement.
{"step": "Rh(acac)(cod)* → Rh(cyclo[CH2CH2CHCHCH2CHCHCH])(acac)* + H*", "abbreviations": {"acac": "acetylacetonate, C5H7O2", "cod": "1,5-cyclooctadiene, C8H12"}, "face": "Rh(211)", "about": "Part of a network of reactions for the thermal atomic layer deposition of Rh on itself. The slab was cut from the crystal at rev-vdW-DF2's lattice (a = 3.811 Å), and is 8.4 Å thick, with its lowest 50% of atoms held. It has (111) terraces three atoms wide, between (100) steps. In rev-vdW-DF2's tests of this slab with Cl, CO and an adatom, a finer k-mesh than the energies' moved an energy of adsorption by up to 0.02 eV (1.3%), a wider cell (where the site was the same) by 0.006 eV (0.4%), and more held layers by 0.03 eV (1.7%), where the percentages are of those energies' mean size. The clean slab has no moment in rev-vdW-DF2, but r²SCAN+rVV10 has a magnetic state that is 2 meV an atom lower, which isn't used.", "method": "Plane-wave PAW DFT in our DFT code. rev-vdW-DF2 made the structures and vibrations, from starts that learned potentials proposed, and r²SCAN+rVV10, optB88-vdW and RPBE are single points on those structures. optB88-vdW is close kin to rev-vdW-DF2, so their agreement shows little, and RPBE has no dispersion, so it binds large fragments too weakly. A star marks what is adsorbed. Each fragment is alone in its cell on a clean face, where a film that grows is crowded and rough. Energies are electronic, with no zero-point energy unless they say so. The slab is Rh120, with its lowest 60 atoms held, in a cell of 1.78 nm² by 27.5 Å, with a dipole correction. Its k-mesh is 2×2 shifted for structures and 2×2 shifted for energies, which are extrapolated from a Gaussian smearing of 0.2 eV. Each energy had a search for lower electronic states. rev-vdW-DF2's also tested for a magnet, and the other methods have spin only where it found one. Wavenumbers are with the slab held still, so by the reduced mass the stretch of a bond to one of its atoms is too low, by up to about half where that atom is much the lighter. Reactants and products are each at their lowest found, and apart, from runs that aren't among those timed here. For a metal complex that any cycle doses, a whole silane, H2, O2, O3 and N2O, that is only among the forms in which it lands from the gas. Free molecules and solids were relaxed in rev-vdW-DF2 too, in cells and meshes of their own, and each method has one cutoff for them and the slab. Atoms count as bonded within 1.22 times the sum of their covalent radii plus 0.1 Å, and hollows of different stacking aren't told apart.", "search": "The learned potential PET-MAD began 18 scans and 40 guesses with the bonds half made, and refined the lowest, which it also tried at 24 other places. Another learned potential climbed from 32 copies of the lowest tops. A second search began from a low pose of Rh(acac)(cod)* that DFT had relaxed. DFT tried 3 of the lowest paths, and a lower one may exist. Moves between sites and conformers are taken to be faster than the step. One calculator jumped between all these structures, which is the likely cause of any warning on its trajectory's energy.", "known_errors": ["Against 15 barriers of small molecules on Ru, Rh, Ir and NiAl, derived from measurements (three are those of functionals that match molecular beams, one of them RPBE), the mean absolute error was 0.41 eV (46% of the mean size) in rev-vdW-DF2, 0.50 (55%) in r²SCAN+rVV10, 0.35 (39%) in optB88-vdW and 0.16 (18%) in RPBE. On average rev-vdW-DF2 put the 7 from the gas 0.56 eV (77%) too low, the 5 splittings on the surface 0.29 eV (31%) too low and the 3 recombinations 0.28 eV (22%) too high. In rev-vdW-DF2, 29 differences between them of over 0.2 eV (0.87 on average) were 58% off, and 86% had the right sign. So rev-vdW-DF2 missed our pass mark (0.2 eV and 25%, with differences under 50% off and 85% right in sign). RPBE met it. Trends between faces are barely tested. No measured case had a halogen, a precursor or a large ligand, or was on Mo or a silicide.", "In all 26 whole reactions that were checked against tabulated enthalpies (of metal halides, carbonyls and RuO₄), all four methods put the way from the gaseous precursor to the film too far uphill, by a mean 1.6 to 1.9 eV a molecule (47% to 57% of the mean size). Their spread doesn't show this error, and how it's shared among the steps is unknown.", "A random 162 steps were searched again on PET-MAD alone, about three times as hard and from another seed. In rev-vdW-DF2 its top was over 0.1 eV lower (about 14% of a typical barrier) in 24, and that much higher in 11. Only 10 of the lower ones were converged saddles that lead to the products, and those were at most 0.5 eV lower.", "As a test of the program alone, VASP made r²SCAN+rVV10 single points on the same structures for 1099 steps of smaller fragments without spin. Its barriers differed from our DFT code's by a mean 0.004 eV (0.6% of their mean size), and by at most 0.03."], "outcome": "The top is a saddle that was converged on DFT's forces, with a negative curvature along its mode. DFT relaxations from its two sides gave the structures before and after it. Those could stop at 0.05 eV/Å, so either may be a shelf and no true minimum.", "top_above_the_reactants_eV": {"rev-vdW-DF2": 0.4, "r²SCAN+rVV10": 0.38, "optB88-vdW": 0.51, "RPBE": 0.5, "range": "0.13 eV, 29% of their mean size (0.13 eV without RPBE)"}, "top_above_the_free_molecule_eV": {"rev-vdW-DF2": -3.11, "r²SCAN+rVV10": -3.87, "optB88-vdW": -2.95, "RPBE": 0.34, "range": "4.21 eV, 164% of their mean size (0.92 eV without RPBE)", "signs": "differ, but only by RPBE's"}, "reaction_energy_eV": {"rev-vdW-DF2": -0.77, "r²SCAN+rVV10": -0.81, "optB88-vdW": -0.8, "RPBE": -0.84, "range": "0.07 eV, 9% of their mean size (0.04 eV without RPBE)", "signs": "agree"}, "rates": {"about": "By transition-state theory, at kT/h over the highest in free energy of the top and the two sides, with no tunnelling, diffusion or count of equivalent paths. Where two fragments meet, a constant is per site, and is to be multiplied by both coverages. The adsorbate's atoms vibrate harmonically on a rigid slab, with imaginary modes and those under 50 cm⁻¹ raised to that, which understates the entropy of what is loosely bound.", "°C": [200, 300, 400], "forward": {"rev-vdW-DF2_zero_point_change_to_the_top_eV": -0.14, "rev-vdW-DF2_prefactor_over_the_top_at_300_°C_per_s": "7.1e+12", "log10_rate_constant_per_s": {"rev-vdW-DF2": [10.0, 10.5, 10.9], "r²SCAN+rVV10": [10.2, 10.7, 11.1], "optB88-vdW": [8.9, 9.6, 10.2], "RPBE": [8.9, 9.7, 10.2], "range": [1.3, 1.1, 0.9], "range_without_RPBE": [1.3, 1.1, 0.9]}}, "backward": {"rev-vdW-DF2_zero_point_change_to_the_top_eV": -0.03, "rev-vdW-DF2_prefactor_over_the_top_at_300_°C_per_s": "1.2e+12", "log10_rate_constant_per_s": {"rev-vdW-DF2": [-0.1, 2.0, 3.5], "r²SCAN+rVV10": [-0.3, 1.8, 3.3], "optB88-vdW": [-1.5, 0.8, 2.5], "RPBE": [-1.9, 0.5, 2.2], "range": [1.8, 1.5, 1.3], "range_without_RPBE": [1.4, 1.2, 1.0]}}, "from_the_gas": {"about": "Of an ideal gas that is trapped at every collision, and then either leaves or takes this step, on 15 sites a nm².", "collisions_per_site_and_s_at_10_Pa": [4600.0, 4200.0, 3800.0], "log10_chance_per_collision": {"rev-vdW-DF2": [0.0, 0.0, 0.0], "r²SCAN+rVV10": [0.0, 0.0, 0.0], "optB88-vdW": [0.0, 0.0, 0.0], "RPBE": [-7.9, -7.6, -7.3], "range": [7.9, 7.6, 7.3], "range_without_RPBE": [0.0, 0.0, 0.0]}}}, "in_rev-vdW-DF2": {"apart": {"Rh(acac)(cod)*": "Rh to 5 Rh; C to 1 Rh (×4); O to 1 Rh (×2); H to 1 Rh", "Rh(cyclo[CH2CH2CHCHCH2CHCHCH])(acac)*": "Rh to 5 Rh; C to 1 Rh (×6); O to 1 Rh", "H*": "H to 2 Rh"}, "along_the_path": {"before": {"eV_against_the_top_on_the_structures_mesh": -0.4, "parting_C20–H22_Å": 1.1, "bonded": "Rh to 5 Rh; C to 1 Rh (×5); O to 1 Rh (×2); H to 1 Rh"}, "top": {"eV_against_the_top_on_the_structures_mesh": 0.0, "parting_C20–H22_Å": 1.46, "bonded": "Rh to 5 Rh; C to 1 Rh (×6); O to 1 Rh (×2); H to 1 Rh"}, "after": {"eV_against_the_top_on_the_structures_mesh": -0.55, "parting_C20–H22_Å": 2.42, "bonded": "Rh to 5 Rh; C to 1 Rh (×6); O to 1 Rh (×2); H to 3 Rh"}}, "at_the_top": {"bonds_to_the_slab_Å": {"Rh1–Rh(s)": [2.64, 2.75, 2.75, 2.88, 2.9], "C6–Rh(s)": [2.27], "O7–Rh(s)": [2.14], "C8–Rh(s)": [2.16], "C10–Rh(s)": [2.31], "O15–Rh(s)": [2.06], "C18–Rh(s)": [2.11], "C20–Rh(s)": [2.23], "H22–Rh(s)": [1.69], "C26–Rh(s)": [2.43]}, "own_bonds_Å": {"C2–C6": 1.51, "Rh1–O7": 2.24, "C6–O7": 1.35, "C6–C8": 1.44, "C8–C10": 1.46, "C10–C11": 1.51, "C10–O15": 1.3, "Rh1–C16": 2.1, "C16–C18": 1.48, "C18–C20": 1.46, "C20–C23": 1.52, "Rh1–C26": 2.2, "C23–C26": 1.52, "Rh1–C28": 2.11, "C26–C28": 1.43, "C28–C30": 1.51, "C16–C33": 1.54, "C30–C33": 1.55}, "bader_charge_e": -0.45, "bader_charges_e": {"Rh1": 0.39, "C2": 0.02, "C6": 0.56, "O7": -1.02, "C8": -0.11, "C10": 0.68, "C11": 0.01, "O15": -1.02, "C16": -0.05, "C18": -0.1, "C20": -0.07, "C23": 0.06, "C26": -0.14, "C28": -0.06, "C30": 0.05, "C33": 0.04}, "work_function_eV": {"clean": 5.14, "with_it": 4.17}, "d_band_centre_of_the_bonded_atoms_when_clean_eV": -1.72, "largest_move_of_a_slab_atom_Å": 0.14, "wavenumbers_cm-1": "804i 49 56 68 78 93 100 123 129 137 149 157 163 179 224 234 251 263 293 303 313 322 339 379 386 391 410 448 453 473 482 500 547 564 595 599 674 704 759 785 794 826 834 839 847 858 883 934 944 959 969 980 987 993 997 1002 1053 1082 1096 1111 1112 1132 1160 1183 1192 1212 1250 1261 1263 1281 1296 1300 1309 1334 1341 1344 1356 1393 1400 1409 1416 1418 1420 1426 1430 1443 1692 2571 2698 2892 2893 2912 2915 2928 2932 2953 2963 2978 2986 2991 2997 2997 3029 3036 3051", "structure_Å": "Rh1 0.00 0.00 1.08; C2 2.97 -1.74 2.41; H3 3.91 -2.32 2.46; H4 2.56 -1.68 3.43; H5 2.26 -2.29 1.77; C6 3.23 -0.35 1.87; O7 2.16 0.39 1.51; C8 4.50 0.26 2.16; H9 5.24 -0.38 2.66; C10 4.81 1.68 2.12; C11 6.21 2.10 2.49; H12 6.30 2.13 3.60; H13 6.42 3.11 2.11; H14 6.96 1.40 2.09; O15 3.87 2.58 2.08; C16 -0.39 1.70 2.24; H17 0.30 2.44 1.80; C18 -1.79 2.05 1.93; H19 -2.02 3.15 1.92; C20 -2.90 1.17 2.27; H21 -3.81 1.68 2.62; H22 -3.65 0.72 1.10; C23 -2.63 -0.15 2.96; H24 -2.43 0.04 4.03; H25 -3.55 -0.76 2.92; C26 -1.49 -0.98 2.37; H27 -1.83 -2.00 2.04; C28 -0.18 -0.99 2.94; H29 0.36 -1.94 2.88; C30 0.22 -0.05 4.05; H31 -0.29 -0.35 4.99; H32 1.30 -0.19 4.24; C33 -0.06 1.43 3.73; H34 0.82 2.03 3.99; H35 -0.89 1.81 4.35; Rh(s) -0.17 1.53 -1.37; Rh(s) 0.38 -1.15 -1.39; Rh(s) 2.23 0.66 -0.61; Rh(s) -2.33 1.11 0.12; Rh(s) -1.81 -1.62 0.05; Rh(s) 4.61 -0.29 0.07; Rh(s) 4.16 2.46 0.04"}}, "notes": ["Whatever has over nine atoms other than H is in a wider cell than the rest. Each energy is taken against its own cell's clean slab."], "doubts": ["Some of these results are doubtful; see the notes after them."], "notes_on_the_results": {"doubts": ["Rh(cyclo[CH2CH2CHCHCH2CHCHCH])(acac)* has a ring that lies on the slab, and holds its Rh by only one carbon, so it's well on the way to splitting."]}, "run_times": ["a search for a fragment's poses with the learned potential PET-MAD (155 atoms): 2,779 s on 16 vCPUs (AMD EPYC).", "a search for a step's saddles with the learned potential PET-MAD, 2 runs (155 atoms): 1,324 to 2,356 s each on 16 vCPUs (AMD EPYC, Intel Xeon).", "rev-vdW-DF2 search for a saddle and its ends in our DFT code, with the learned potential PET-MAD choosing the steps, 2 runs (155 atoms): 2,547 to 7,062 s each on 16 vCPUs (Intel Xeon).", "rev-vdW-DF2 relaxation of a slab in our DFT code (120 atoms): 124 s on 16 vCPUs (AMD EPYC).", "rev-vdW-DF2 single point on a slab in our DFT code, with a search for lower electronic states, 3 runs (120 to 155 atoms): 92 to 856 s each on 16 vCPUs (AMD EPYC).", "r²SCAN+rVV10 single point on a slab in our DFT code, with a search for lower electronic states, 2 runs (120 to 155 atoms): 231 to 333 s each on 16 vCPUs (AMD EPYC).", "optB88-vdW single point on a slab in our DFT code, with a search for lower electronic states, 2 runs (120 to 155 atoms): 120 to 150 s each on 16 vCPUs (AMD EPYC).", "RPBE single point on a slab in our DFT code, with a search for lower electronic states, 2 runs (120 to 155 atoms): 76 to 106 s each on 16 vCPUs (AMD EPYC).", "searches for saddles and their ends with a learned potential, and not DFT (155 atoms): 26 s on one shared H100.", "rev-vdW-DF2 force constants of an adsorbate by finite differences in our DFT code, 6 runs (155 atoms): 1,780 to 4,174 s each on 16 vCPUs (AMD EPYC, Intel Xeon)."]}